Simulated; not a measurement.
{"formula": "NpIrSn", "space_group": "Amm2", "property": "altermagnetism and spin splitting", "method": {"name": "r²SCAN", "program": "dft", "known_error": "Its classing of a given order agreed with a second analysis for all 137 antiferromagnets in our tests, so it is as sure as the calculated order and structure."}, "notes": ["These values belong to the calculated collinear order, which may well not be the real one, and another order would have others.", "The values leave out spin–orbit coupling.", "The remaining notes are on the crystal's structure and ground state.", "A partly filled 5f shell has several states in r²SCAN, and a calculation can end in one that is up to 0.1 eV per atom above the lowest, with another gap and another ranking of the magnetic orders. In our tests, r²SCAN's volumes for metals with moments on uranium, plutonium or americium ran from 6% too small to 15% too large. An order of the 5f electrons can distort a crystal far more here than it really does: in our tests it strained a cubic one by 3.5%.", "The moments on neptunium are the spins alone, without the orbital moment, which opposes the spin and is usually as large or larger. The real moments on neptunium, and their order, may be quite different, and in many such metals they vanish.", "DFT can miss strong correlation in the 5f bands of neptunium, so the real states at the Fermi level may be quite different.", "r²SCAN can give a metal moments that are too large, or that the real one lacks, and can choose the wrong order."], "values": {"is_altermagnet": false, "largest_spin_moment_within_a_sphere_μB": 3.61}, "structure": {"cell": {"a": 4.072, "b": 12.774, "c": 7.478}, "sites": [["Np", "2a", 0, 0, 0], ["Np", "4d", 0, 0.2049, 0.3635], ["Ir", "2a", 0, 0, 0.5845], ["Ir", "4e", 0.5, 0.1573, 0.0732], ["Sn", "2b", 0.5, 0, 0.3341], ["Sn", "4e", 0.5, 0.1285, 0.7024]], "relaxed_in": "r²SCAN", "starting_structure": "a calculated one from the Materials Project"}, "ground_state": {"method": "r²SCAN", "program": "dft", "energy_above_hull_meV_per_atom": 0, "magnetic_order": "antiferromagnetic"}, "notes_on_the_results": {"notes": ["In the calculated order, spins are opposed in all of the Np1–Np2 pairs at 3.77 Å and in all at 3.91 Å. An element's sites are numbered as they come in the structure. The real crystal's pattern can be another.", "It isn't an altermagnet, since a translation takes one spin's atoms to the other's, which makes the two spins' bands the same at every k-point. None of the orders that were searched is one.", "The remaining notes are on the crystal's structure and ground state.", "The crystal's relaxation began in space group P-62m with 9 atoms in the primitive cell, and didn't keep that symmetry."]}}